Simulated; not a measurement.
{"formula": "VFe3Co", "space_group": "P2_1/m", "property": "orbital make-up of the electronic states", "method": {"name": "r²SCAN, with Löwdin's projections of the states", "program": "our DFT code", "known_error": "In our tests on 61 crystals, our DFT code and VASP agreed within 0.05 eV on a centre and 1 point on a share nine times in ten, but another choice of orbitals often changes a share by 10 to 60% of itself, and typically moves a centre by 0.1 eV, or by 0.3 for an early metal's d and 0.7 for a metal's p."}, "notes": ["Our DFT code projects the states on free atoms' orbitals, made orthogonal by Löwdin's method, and our own script averages over energy, so counts and shares are approximate.", "A shell's centre is the mean energy of the middle 80% of its filled states, over all its element's atoms, and its marks are the means around their 10% and 90% points. Its count includes its share of the bonds, so a formally empty shell has one too.", "Energies are from the Fermi level, and states are counted down to −12 eV, or −17 for V 3d. A shell may have gaps between its marks, so its centre is a mean and needn't be a level. Weight in a distant band can pull a mark far out, and the centre too.", "Densities of states are of both spins, and are converged to about 5%, except beside narrow peaks and in dips. Those at the Fermi level are averaged over about 0.1 eV, so beside a steep edge they take in its tail.", "The rest of the states lies in shells that aren't named, such as most elements' outer s, or in no orbital, as between the atoms. Most metals' empty p shells aren't projected on, so their neighbours' counts and shares take in part of that weight.", "The remaining notes are on the crystal's structure and ground state.", "r²SCAN puts the magnetic metals Cr, Fe and Co too low in energy beside many of their compounds, so one that has been made can seem unstable, most of all where that element is among its competing phases.", "r²SCAN can give a metal moments that are too large, or that the real one lacks, and can choose the wrong order."], "values": {"filled_shells": {"V 3d": {"electrons_per_atom": 4.0, "centre_eV": -2.41, "lower_mark_eV": -4.4, "upper_mark_eV": -0.7}, "Fe 3d": {"electrons_per_atom": 6.7, "centre_eV": -2.94, "lower_mark_eV": -4.8, "upper_mark_eV": -1.2}, "Co 3d": {"electrons_per_atom": 7.7, "centre_eV": -2.95, "lower_mark_eV": -4.9, "upper_mark_eV": -1.5}}, "states_at_the_fermi_level_per_eV_per_atom": 0.48, "mean_states_per_eV_per_atom_in_ranges_from_the_fermi_level": {"−1.5 to 0 eV": 0.75, "−0.3 to 0 eV": 0.45, "0 to 0.3 eV": 0.52, "0 to 1.5 eV": 1.0}, "shares_at_the_fermi_level_percent": {"Fe 3d": 43, "V 3d": 28, "Co 3d": 10, "the rest": 19}, "states_at_the_fermi_level_per_eV_per_atom_of_its_element": {"V 3d": 0.66, "Fe 3d": 0.34, "Co 3d": 0.24}}, "structure": {"cell": {"a": 4.753, "b": 4.078, "c": 6.294, "beta": 102.69}, "sites": [["V", "2e", 0.0522, 0.25, 0.3447], ["Fe", "2e", 0.2563, 0.25, 0.7542], ["Fe", "2e", 0.6502, 0.25, 0.5475], ["Fe", "2e", 0.8439, 0.25, 0.9479], ["Co", "2e", 0.452, 0.25, 0.1469]], "relaxed_in": "r²SCAN", "starting_structure": "a calculated one from the Alexandria database"}, "ground_state": {"method": "r²SCAN", "program": "our DFT code", "energy_above_hull_meV_per_atom": 35, "magnetic_order": "ferrimagnetic"}, "notes_on_the_results": {"notes": ["Within 1.5 eV of the Fermi level the density of states, per eV and atom and averaged over about 0.1 eV, is highest (1.72) at the upper end of that range. Within 1.5 eV of the Fermi level it is lowest (0.43) at −0.20 eV."]}, "run_times": {"this_property": ["Our DFT code, r²SCAN single point with density of states (10 atoms, 432 k-points, 2,464-point k-mesh for the density of states, spin-polarised): 2.6 min on 16 vCPUs (Intel Xeon)."]}}